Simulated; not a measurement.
{"material": "CuS on AlN(0001)", "family": "contacts to nitride semiconductors", "design": {"semiconductor": "AlN", "face": "(0001)", "contact": "CuS"}, "name": "CuS on AlN(0001)", "semiconductor": "AlN", "semiconductor_face": "(0001)", "contact": "CuS", "contact_structure": "relaxed from COD 9009723", "contact_space_group": "P6_3/mmc", "spin": "none, so any magnetic order is left out", "terminating_element": null, "segregated_element": null, "method": "Periodic cells of alternating semiconductor and contact, each with two interfaces and its own orientation of the contact, which takes the strain. The learned potential PET-MAD chose each cell's endings and arrangement. Our DFT code then relaxed all but the semiconductor's middle in r²SCAN (PAW, 480 eV). A barrier joins r²SCAN's Fermi level to the bulk's HSE06 band edges through the electrostatic potential in that middle, with spin–orbit coupling in the valence edge. It is the named face's, and the interface energy is the mean of that face's and the opposite one's. The interface energy is against the bulk semiconductor and the strained contact, whose strain energy is the learned potential's, at the chemical potentials given, which are in the middle of any range that is left free, and against the pure element for any added atoms. That with no reservoir has each cell at the potentials that favour it least, of those that the two crystals allow. A relaxation has settled once its forces are under 0.12 eV/Å and the next step promises under 0.03 eV, or once they are under 0.35 eV/Å and two steps have gained under 0.03 eV.", "check_against_measurements": {"summary": "This method failed its comparison with measurements on such contacts. Against published electron barriers of 13 contacts on GaN and AlN, it was 1.16 eV off (root mean square), though studies of n-type and p-type layers differ by more than that among themselves. Within one study, the difference between two contacts was 1.00 eV off, which is worse than the 0.42 eV of predicting none. AlGaN₂, BN, most compounds and interface energies are unchecked. That comparison came before the search was made to favour stoichiometric faces, and a rerun of most of its cases was still worse than predicting none. The calculated gaps of GaN and AlN are 3.15 and 5.61 eV, against a measured 3.43 (Liu et al., MRS Proceedings) and 6.02 (Physical Review B 82, 075208, 2010). So these values are this method's, and aren't known to be a real contact's.", "properties": {}}, "notes": ["with one cell, the barrier is that of the arrangement found, and another search could give a different one", "on this polar face the barrier is rough, as the potential's slope in the semiconductor's middle is followed in a straight line to the face", "every interface is clean and at 0 K; the search lets the outer 3 to 4 Å of each crystal mix, which for a reactive metal can take up most or all of the contact, as that may be only 11 Å thick", "the search is short and can miss the lowest arrangement, and the barriers have no image lowering or band bending", "the k-mesh is shifted to leave out the zone's centre, so states at a band's very edge aren't sampled; a negative barrier means that the Fermi level lies in the band, and its size is rough", "VASP supplied the band edges' small steps from the k-mesh to the true extrema, and the spin–orbit shift", "in choosing the cells, any more or less N than a stoichiometric face has was priced at whichever end of the semiconductor's range of chemical potentials favours it least", "the search could add or remove outer atoms, so the element that meets the contact needn't be the one that usually ends this face"], "electron_barrier_eV": 2.36, "hole_barrier_eV": 3.25, "hse06_band_gap_eV": 5.61, "interface_energy_J_per_m2": 1.88, "interface_energy_with_no_reservoir_J_per_m2": 2.02, "values_are": "means over the cells", "cells_without_a_result": 0, "barrier_standard_error_eV": 0.27, "barrier_standard_error_is": "from the 0.27 eV by which such a contact's cells usually scatter", "chemical_potentials_against_the_elements_eV": {"Al": -1.63, "N": -1.63, "Cu": -0.28, "S": -0.28}, "cells": [{"contact_face": "(0001)", "contact_strains_percent": [-4.9, -4.9], "area_angstrom2": 33.4, "formula": "Al36Cu18N36S16", "electron_barrier_eV": 2.36, "hole_barrier_eV": 3.25, "interface_energy_J_per_m2": 1.88, "rough_electron_barrier_at_the_opposite_face_eV": 4.91, "k_mesh": [6, 6, 1], "largest_force_eV_per_angstrom": 0.055, "relaxation_settled": true, "thickest_mixed_layer_angstrom": 0.0, "contact_atoms": 34, "contact_atoms_over_3.6_angstrom_from_the_semiconductors": 25, "structure_from_the_learned_potential": {"lattice_angstrom": [[6.212, 0.0, 0.0], [-3.106, 5.38, 0.0], [-1.649, -0.587, 38.812]], "species": ["Cu", "S", "S", "S", "Cu", "Cu", "Cu", "Cu", "Cu", "N", "N", "N", "N", "Al", "Al", "Al", "Al", "N", "N", "N", "N", "Al", "Al", "Al", "Al", "N", "N", "N", "N", "Al", "Al", "Al", "Al", "N", "N", "N", "N", "Al", "Al", "Al", "Al", "N", "N", "N", "N", "Al", "Al", "Al", "Al", "N", "N", "N", "N", "Al", "Al", "Al", "Al", "N", "N", "N", "N", "Al", "Al", "Al", "Al", "N", "N", "N", "N", "Al", "Al", "Al", "Al", "N", "N", "N", "N", "Al", "Al", "Al", "Al", "S", "S", "S", "Cu", "Cu", "Cu", "Cu", "S", "Cu", "Cu", "S", "S", "Cu", "Cu", "Cu", "S", "S", "S", "S", "S", "S", "S", "Cu", "Cu", "Cu"], "cartesian_positions_angstrom": [[1.618, 4.45, -13.992], [-0.586, 4.26, -13.972], [-0.55, 1.076, -13.96], [2.902, 2.645, -13.845], [1.621, 0.869, -13.763], [4.719, 2.72, -12.259], [1.781, 2.852, -11.991], [5.926, 0.177, -11.998], [0.012, 5.002, -12.006], [-1.55, 2.685, -10.291], [1.551, 2.693, -10.147], [3.097, 5.374, -10.161], [0.006, 5.368, -10.172], [-0.01, 1.799, -9.677], [-1.559, 4.466, -9.687], [3.12, 1.789, -9.694], [1.552, 4.48, -9.619], [3.115, 1.791, -7.762], [-0.005, 1.796, -7.753], [-1.556, 4.475, -7.759], [1.553, 4.482, -7.72], [0.003, 0.002, -7.179], [3.101, -0.001, -7.18], [1.556, 2.683, -7.183], [-1.554, 2.688, -7.173], [0.002, -0.0, -5.267], [-1.554, 2.688, -5.264], [3.103, -0.001, -5.267], [1.554, 2.686, -5.269], [1.553, 4.481, -4.694], [3.105, 1.791, -4.687], [-1.554, 4.482, -4.686], [0.001, 1.792, -4.688], [1.553, 4.483, -2.781], [3.106, 1.793, -2.781], [-1.553, 4.483, -2.781], [0.0, 1.793, -2.781], [0.0, 0.0, -2.193], [-1.553, 2.69, -2.193], [3.106, 0.0, -2.193], [1.553, 2.69, -2.193], [0.0, 0.0, -0.294], [-1.553, 2.69, -0.294], [3.106, 0.0, -0.294], [1.553, 2.69, -0.294], [1.553, 4.483, 0.294], [3.106, 1.793, 0.294], [-1.553, 4.483, 0.294], [0.0, 1.793, 0.294], [1.553, 4.483, 2.193], [3.106, 1.793, 2.193], [-1.553, 4.483, 2.193], [0.0, 1.793, 2.193], [0.0, 0.0, 2.781], [-1.553, 2.69, 2.781], [3.106, 0.0, 2.781], [1.553, 2.69, 2.781], [0.002, 0.003, 4.692], [-1.557, 2.693, 4.686], [3.106, -0.005, 4.687], [1.555, 2.691, 4.687], [1.554, 4.483, 5.27], [3.106, 1.788, 5.262], [-1.551, 4.484, 5.27], [-0.002, 1.801, 5.258], [3.106, 1.777, 7.168], [-0.006, 1.816, 7.161], [1.562, 4.484, 7.189], [-1.55, 4.484, 7.189], [4.642, 2.685, 7.746], [0.006, 5.375, 7.768], [1.562, 2.679, 7.74], [6.219, 0.03, 7.725], [0.016, 5.343, 9.712], [4.612, 2.684, 9.67], [1.574, 2.663, 9.649], [0.02, 0.083, 9.63], [-1.594, 4.478, 10.203], [-0.007, 1.866, 10.235], [3.097, 1.775, 10.356], [1.63, 4.464, 10.201], [2.794, 3.982, 12.147], [3.15, 0.811, 12.612], [-0.159, 2.404, 12.484], [-1.274, 4.386, 12.772], [5.288, 0.467, 13.401], [1.505, 3.122, 13.81], [3.186, 1.408, 14.781], [-2.171, 5.463, 14.864], [-1.517, 3.42, 15.416], [2.361, 4.41, 15.701], [0.702, 3.09, 15.99], [4.056, 1.724, 16.841], [3.698, 3.029, 18.788], [0.106, 5.043, 16.864], [0.062, 1.062, 16.992], [-0.787, 2.044, 19.836], [1.789, 3.679, 19.72], [2.546, 0.472, 19.783], [-1.734, 5.126, 18.23], [-1.122, 2.006, 21.825], [1.955, 3.789, 21.727], [1.898, 0.29, 21.744], [3.973, 0.161, 22.62], [0.913, 2.078, 22.76], [-2.159, 3.828, 22.572]]}, "structure_relaxed_in_r2scan": {"lattice_angstrom": [[6.212, 0.0, 0.0], [-3.106, 5.38, 0.0], [-1.665, -0.619, 38.839]], "species": ["Cu", "S", "S", "S", "Cu", "Cu", "Cu", "Cu", "Cu", "N", "N", "N", "N", "Al", "Al", "Al", "Al", "N", "N", "N", "N", "Al", "Al", "Al", "Al", "N", "N", "N", "N", "Al", "Al", "Al", "Al", "N", "N", "N", "N", "Al", "Al", "Al", "Al", "N", "N", "N", "N", "Al", "Al", "Al", "Al", "N", "N", "N", "N", "Al", "Al", "Al", "Al", "N", "N", "N", "N", "Al", "Al", "Al", "Al", "N", "N", "N", "N", "Al", "Al", "Al", "Al", "N", "N", "N", "N", "Al", "Al", "Al", "Al", "S", "S", "S", "Cu", "Cu", "Cu", "Cu", "S", "Cu", "Cu", "S", "S", "Cu", "Cu", "Cu", "S", "S", "S", "S", "S", "S", "S", "Cu", "Cu", "Cu"], "cartesian_positions_angstrom": [[1.604, 4.469, -14.041], [-0.602, 4.259, -13.969], [-0.564, 1.092, -13.947], [2.878, 2.652, -13.872], [1.609, 0.865, -13.728], [4.706, 2.72, -12.27], [1.834, 2.878, -11.994], [5.902, 0.17, -12.003], [0.034, 4.988, -12.015], [-1.549, 2.687, -10.292], [1.553, 2.694, -10.158], [3.099, 5.374, -10.165], [0.008, 5.37, -10.178], [-0.008, 1.802, -9.672], [-1.558, 4.467, -9.679], [3.125, 1.789, -9.679], [1.554, 4.481, -9.612], [3.115, 1.79, -7.757], [-0.004, 1.796, -7.752], [-1.555, 4.475, -7.757], [1.553, 4.481, -7.718], [0.004, 0.002, -7.174], [3.102, -0.002, -7.174], [1.556, 2.683, -7.176], [-1.552, 2.688, -7.168], [0.003, 0.0, -5.263], [-1.553, 2.689, -5.26], [3.103, -0.0, -5.263], [1.554, 2.686, -5.264], [1.553, 4.482, -4.695], [3.106, 1.792, -4.688], [-1.553, 4.482, -4.688], [0.001, 1.792, -4.689], [1.553, 4.483, -2.781], [3.106, 1.793, -2.781], [-1.553, 4.483, -2.781], [0.0, 1.793, -2.781], [0.0, 0.0, -2.193], [-1.553, 2.69, -2.193], [3.106, 0.0, -2.193], [1.553, 2.69, -2.193], [0.0, 0.0, -0.294], [-1.553, 2.69, -0.294], [3.106, 0.0, -0.294], [1.553, 2.69, -0.294], [1.553, 4.483, 0.294], [3.106, 1.793, 0.294], [-1.553, 4.483, 0.294], [0.0, 1.793, 0.294], [1.553, 4.483, 2.193], [3.106, 1.793, 2.193], [-1.553, 4.483, 2.193], [0.0, 1.793, 2.193], [0.0, 0.0, 2.781], [-1.553, 2.69, 2.781], [3.106, 0.0, 2.781], [1.553, 2.69, 2.781], [0.004, -0.0, 4.695], [-1.554, 2.69, 4.688], [3.111, -0.007, 4.69], [1.558, 2.688, 4.69], [1.558, 4.479, 5.268], [3.109, 1.785, 5.259], [-1.548, 4.48, 5.266], [0.0, 1.798, 5.256], [3.111, 1.771, 7.166], [-0.002, 1.807, 7.16], [1.571, 4.475, 7.185], [-1.544, 4.479, 7.182], [4.647, 2.68, 7.748], [0.015, 5.366, 7.763], [1.566, 2.67, 7.742], [6.228, 0.022, 7.729], [0.038, 5.332, 9.695], [4.62, 2.679, 9.663], [1.58, 2.653, 9.645], [0.037, 0.068, 9.629], [-1.566, 4.473, 10.214], [-0.001, 1.854, 10.237], [3.106, 1.759, 10.329], [1.644, 4.451, 10.196], [2.734, 4.052, 12.183], [3.074, 0.872, 12.593], [-0.182, 2.44, 12.475], [-1.309, 4.419, 12.763], [5.235, 0.515, 13.387], [1.478, 3.152, 13.809], [3.174, 1.423, 14.78], [-2.133, 5.455, 14.85], [-1.551, 3.415, 15.453], [2.334, 4.493, 15.694], [0.701, 3.12, 15.975], [4.071, 1.717, 16.844], [3.713, 3.025, 18.762], [0.074, 5.065, 16.842], [0.077, 1.112, 16.989], [-0.8, 1.982, 19.85], [1.802, 3.678, 19.734], [2.533, 0.441, 19.785], [-1.754, 5.125, 18.208], [-1.097, 2.002, 21.849], [1.925, 3.782, 21.74], [1.908, 0.246, 21.758], [3.987, 0.18, 22.645], [0.937, 2.04, 22.759], [-2.196, 3.8, 22.599]]}}], "notes_on_the_results": {"notes": ["the search could add or remove atoms at the chemical potentials given, as if from a reservoir, and the interface energy includes what that gained; had the two crystals been their only source, with pure elements left over, the same cells would give 2.02 J/m², or less if those elements reacted in turn"]}, "run_times": ["structure search with the learned potential PET-MAD (106 atoms): 906 s on 16 vCPUs (AMD EPYC).", "r²SCAN relaxation in our DFT code (106 atoms): 169 s on 16 vCPUs (Intel Xeon).", "r²SCAN single point in our DFT code (106 atoms): 985 s on 16 vCPUs (Intel Xeon)."]}